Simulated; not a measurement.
{"material": "amorphous Si₈₆Mg₁₄ oxynitride with 66% N", "family": "silicate glasses and oxynitrides", "design": {"base": "Si", "second": "Mg", "second_percent": 14, "third": null, "third_percent": 0, "fourth": null, "fourth_percent": 0, "nitrogen": 66}, "nominal_atomic_percent": {"Mg": 5.84, "N": 38.48, "O": 19.82, "Si": 35.86}, "method": "The learned potential PET-MAD-S 1.6 cooled 6 melts of about 100 atoms (starting temperature 3600 to 4100 K) at 80 to 90 K/ps, with its pressure corrected to DFT's, to 45% of their starting temperature, and then to 300 K in a few ps. r²SCAN+rVV10 then relaxed each glass's atoms and volume at 0 K. Springs kept the hot anions from pairing. So fast a quench leaves more disorder than a real glass has, and the composition may really crystallise or unmix. VASP then calculated the cells in r²SCAN+rVV10 at one k-point, without spin. A cell counts as relaxed if no force is over 0.15 eV/Å. A learned potential proposes how the ions follow a strain or a field, and directions in which it slides are pinned. That can leave one cell's modulus a fifth too high. The moduli are Voigt's averages, an upper bound. Neighbours are counted within 1.32 times the cation's usual distance to its three nearest anions, and their means are over the cations. The mean bond length averages each kind of bond's median. The formation energy is from the elements' crystals and molecules, whose runs had their own cutoff and k-meshes, with no correction. The electrons' responses are plain r²SCAN's. The spectrum is of independent electrons on a finer mesh, with the empty bands raised by HSE06's shift. Tauc's line is fitted where α is 30,000 to 200,000 per cm, and no gap is given where it ends well below the cells' lowest transitions. The index is at 633 nm, from ε∞ in a finite field, with that spectrum's dispersion.", "check_against_measurements": {"summary": "Against measurements on dense films and bulk glasses of oxides and oxynitrides, this method's mean error, and its root-mean-square error in a change, were: density 1% low and 5% (45 cases); Young's modulus 18% low and 21% (29 cases); index 1% high and 3% (34 cases); dielectric constant κ 3% low and 37% (76 cases); Tauc gap 13% low and 23% (31 cases, and 1 with no value). Over amorphous materials of all sorts, they were 1% high and 2% for 50 bond lengths, and 1% high and 13% for 53 coordination numbers. No formation energy or thermal conductivity was compared.", "properties": {"density": {"bar": "met", "least_change_taken_as_resolved": "12%"}, "Young's modulus": {"bar": "missed, with an error in a change of 21% (23% among films), against a bar of 11% and 64% for predicting no change", "least_change_taken_as_resolved": "26%"}, "refractive index": {"bar": "missed, with an error in a change of 4.1% among films, against a bar of 3.5% and 19% for predicting no change", "least_change_taken_as_resolved": "7%"}, "dielectric constant κ": {"bar": "missed, with an error in a change of 37% (45% among films), against a bar of 15% and 90% for predicting no change", "least_change_taken_as_resolved": "45%"}, "Tauc gap": {"bar": "missed, with an error in a change of 23%, against a bar of 9% and 39% for predicting no change", "least_change_taken_as_resolved": "26%"}, "mean bond length": {"bar": "missed, with an error in a change of 2.7% among films, against a bar of 2% and 22% for predicting no change", "least_change_taken_as_resolved": "4%"}, "mean coordination number": {"bar": "missed, with an error in a change of 13% (15% among films), against a bar of 10% and 69% for predicting no change", "least_change_taken_as_resolved": "17%"}}}, "density_g_per_cm3": {"mean": 2.878, "standard_error": 0.043, "cells": 6}, "youngs_modulus_gpa": {"mean": 180.126, "standard_error": 5.066, "cells": 6}, "refractive_index": {"mean": 1.866, "standard_error": 0.013, "cells": 4}, "static_dielectric_constant": {"mean": 7.964, "standard_error": 0.473, "cells": 4}, "tauc_gap_ev": {"mean": 4.958, "standard_error": 0.075, "cells": 4}, "mean_coordination": {"mean": 4.124, "standard_error": 0.033, "cells": 6}, "mean_bond_length_angstrom": {"mean": 1.783, "standard_error": 0.007, "cells": 6}, "formation_energy_ev_per_atom": {"mean": -1.661, "standard_error": 0.013, "cells": 6}, "reuss_lower_bound_on_youngs_modulus_gpa": 171.329, "neighbours": {"Mg": {"N": {"number": 3.057, "median_distance_angstrom": 2.154}, "O": {"number": 1.829, "median_distance_angstrom": 2.15}}, "N": {"Mg": {"number": 0.465, "median_distance_angstrom": 2.154}, "Si": {"number": 2.726, "median_distance_angstrom": 1.733}}, "O": {"Mg": {"number": 0.542, "median_distance_angstrom": 2.15}, "Si": {"number": 1.941, "median_distance_angstrom": 1.643}}, "Si": {"N": {"number": 2.93, "median_distance_angstrom": 1.733}, "O": {"number": 1.07, "median_distance_angstrom": 1.643}}}, "spectrum": {"note": "Near and below the gap it includes the defect states that so fast a quench leaves.", "photon_energy_ev": [4.0, 4.5, 5.0, 5.5, 6.0, 6.5, 7.0, 7.5, 8.0], "epsilon_2": [0.002, 0.037, 0.062, 0.17, 0.414, 0.733, 1.203, 1.672, 2.348]}, "notes_on_the_results": {"remarks": ["HSE06's highest filled and lowest empty levels at Γ, which may be a defect's, lie 3.90, 4.06, 4.09, 4.19 eV apart in the cells. It puts the six levels on each side of the gap 0.92 eV further apart, on average, than r²SCAN does.", "Tauc's line is fitted to the cells' mean r²SCAN spectrum of independent electrons, raised by that much, where α is 30,000 to 200,000 cm⁻¹. α first reaches 10,000 cm⁻¹ at 5.15 eV and 100,000 cm⁻¹ at 6.45 eV.", "The cells' own indices are 1.881, 1.843, 1.848, 1.894, and those cells' mean density is 2.888 g/cm³."]}, "run_times": ["melt and quench on the learned potential PET-MAD-S 1.6 (with VASP's single points, to correct its pressure), 6 runs (98 to 103 atoms): 6,668 to 7,088 s each on 4 vCPUs (AMD EPYC).", "r²SCAN+rVV10 relaxation in VASP, 6 runs (98 to 103 atoms): 164 to 511 s each on 16 vCPUs (AMD EPYC, Intel Xeon).", "r²SCAN response to a field in VASP, 4 runs (98 to 101 atoms): 698 to 1,224 s each on 16 vCPUs (AMD EPYC, Intel Xeon).", "r²SCAN+rVV10 force constants in VASP, 4 runs (98 to 101 atoms): 431 to 629 s each on 16 vCPUs (AMD EPYC, Intel Xeon).", "r²SCAN+rVV10 elastic constants in VASP, 6 runs (98 to 103 atoms): 603 to 1,302 s each on 16 vCPUs (AMD EPYC).", "HSE06 levels in VASP, 4 runs (98 to 101 atoms): 104 to 166 s each on 16 vCPUs (AMD EPYC, Intel Xeon).", "r²SCAN optical spectrum in VASP, 4 runs (98 to 101 atoms): 480 to 856 s each on 16 vCPUs (AMD EPYC)."]}